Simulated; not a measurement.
{"formula": "YbCd6", "space_group": "I23", "property": "relaxed structure and ground state", "method": {"name": "RPBE", "program": "dft", "in_general": "The crystal is relaxed with density functional theory in a plane-wave PAW code, using RPBE, a GGA functional, with spin. DFT starts from a learned potential's guess (PET-MAD or PET-OMat) where that lies near the starting structure, and from the starting structure too where the guess goes far. A few collinear magnetic orders are tried wherever a moment survives, and the relaxation keeps the starting symmetry unless such an order lowers it. All this is at 0 K, for perfectly ordered crystals, without zero-point energy, spin–orbit coupling, a Hubbard U or long-range dispersion forces.", "caveats": ["In the real crystal, the Cd₄ tetrahedron at the centre of each cluster takes several orientations at random. Here they all have the same idealised one, with corners on the threefold axes."]}, "notes": ["Yb's 4f electrons are in the valence. Functionals often place such levels poorly, and we haven't tested RPBE on them."], "structure": {"cell": {"a": 16.113}, "sites": [["Yb", "24f", -0.0016, 0.1882, 0.3012], ["Cd", "24f", 0, 0.2385, 0.0929], ["Cd", "8c", 0.434, 0.434, 0.434], ["Cd", "24f", 0.2004, 0.1174, 0.3393], ["Cd", "8c", 0.1575, 0.1575, 0.1575], ["Cd", "24f", -0.0014, 0.4041, 0.3453], ["Cd", "12d", 0.406, 0, 0], ["Cd", "8c", 0.8282, 0.8282, 0.8282], ["Cd", "24f", 0.7996, 0.8844, 0.6551], ["Cd", "12e", 0.1894, 0, 0.5]], "relaxed_in": "RPBE", "starting_structure": "one of 1971 from the Crystallography Open Database, in which we moved one misplaced Cd site", "before_relaxation": {"space_group": "I23", "cell": {"a": 15.638}, "sites": [["Yb", "24f", 0, 0.1879, 0.3014], ["Cd", "24f", 0, 0.2305, 0.0914], ["Cd", "8c", 0.43, 0.43, 0.43], ["Cd", "24f", 0.201, 0.114, 0.3434], ["Cd", "8c", 0.1645, 0.1645, 0.1645], ["Cd", "24f", 0, 0.4055, 0.3488], ["Cd", "12d", 0.4065, 0, 0], ["Cd", "8c", 0.8355, 0.8355, 0.8355], ["Cd", "24f", 0.799, 0.886, 0.6566], ["Cd", "12e", 0.1956, 0, 0.5]]}}, "values": {"volume_Å3_per_atom": 24.9, "density_g_per_cm3": 8.07, "formation_energy_eV_per_atom": -0.178, "band_gap_eV": 0.0, "magnetic_order": "none"}, "notes_on_the_results": {"notes": ["Relaxed YbCd₆: space group I23, 84 atoms in the primitive cell, 24.90 Å³ per atom, 8.07 g/cm³", "Neighbours: Yb has 16 Cd at 3.38 to 3.76 Å. Cd1, Cd7 and Cd8 have 7 Cd at 2.96 to 3.23 Å and 3 Yb at 3.38 to 3.54 Å. Cd2 has 7 Cd (1 at 2.96 and 6 at 3.01 Å). Cd3 has 7 Cd at 3.04 to 3.21 Å and 3 Yb (1 at 3.39 and 2 at 3.50 Å). Cd4 has 6 Cd (3 at 3.04 and 3 at 3.08 Å) and 3 Yb at 3.49 Å. Cd5 has 9 Cd at 2.91 to 3.31 Å and 3 Yb (1 at 3.55, 1 at 3.59 and 1 at 3.61 Å) [icosahedron]. Cd6 has 9 Cd at 3.03 to 3.41 Å and 2 Yb at 3.47 Å. Cd9 has 10 Cd at 2.91 to 3.41 Å and 2 Yb at 3.76 Å [icosahedron].", "DFT ends in this structure both from the starting structure and from a learned potential's guess.", "Formation energy: −0.178 eV per atom, from fcc Yb (space group Fm-3m) and hcp Cd (space group P6_3/mmc).", "Magnetism: no moments. No lower state came from starting with parallel spins.", "Band gap (RPBE): none, so it is a metal. The density of states at the Fermi level, averaged over about 0.1 eV, is 0.52 per eV per atom."]}, "run_times": {"this_calculation": ["The learned potential PET-MAD, first guess at the structure, which DFT may not use (84 atoms): 17 s on 4 vCPUs (AMD EPYC).", "RPBE single point, 5 runs (84 atoms): from 98 s (3×3×3 k-mesh, light settings) to 18 min (3×3×3 k-mesh, spin-polarised, light settings) on 16 vCPUs, summing to 35 min.", "RPBE relaxation, 2 runs (84 atoms, 5 steps): 4.4 min (2×2×2 k-mesh) and 14 min (3×3×3 k-mesh) on 16 vCPUs (AMD EPYC).", "RPBE single point with band energies (84 atoms, 3×3×3 k-mesh, bands at 25 k-points): 32 min on 16 vCPUs (AMD EPYC).", "Together these used 23 vCPU-hours."]}}